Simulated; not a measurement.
{"formula": "Rh14IrCu", "space_group": "Amm2", "property": "Mössbauer parameters", "of": {"nucleus": "193Ir"}, "method": {"name": "r²SCAN", "program": "dft", "known_error": "These runs use's own PAW data, which differ from the ground state's."}, "notes": ["Spin–orbit coupling is left out, which can move the gradients at and beside Ir. In our tests it moved some heavy elements' by next to nothing, and Bi's in Bi₂Se₃ by over half."], "structure": {"cell": {"a": 8.749, "b": 5.367, "c": 9.312}, "sites": [["Rh", "2a", 0, 0, 0.0005], ["Rh", "2a", 0, 0, 0.5], ["Rh", "4c", 0.2501, 0, 0.1664], ["Rh", "4c", 0.2524, 0, 0.6672], ["Rh", "4d", 0, 0.2499, 0.2501], ["Rh", "4e", 0.5, 0.2482, 0.5842], ["Rh", "8f", 0.2521, 0.2496, 0.9162], ["Ir", "2b", 0.5, 0, 0.8319], ["Cu", "2b", 0.5, 0, 0.333]], "relaxed_in": "r²SCAN", "starting_structure": "a calculated one from the Alexandria database"}, "values": {"sites": {"Ir": {"isomer_shift_mm_per_s": 0.72, "quadrupole_splitting_mm_per_s": -0.28, "Vzz_1e21_V_per_m2": -1.77, "asymmetry": 0.37, "Vzz_axis": "along b (towards a neighbouring Cu)"}}}, "ground_state": {"method": "r²SCAN", "program": "dft", "energy_above_hull_meV_per_atom": 42, "magnetic_order": "none"}, "notes_on_the_results": {"notes": ["The parameters are for atoms at rest. Velocities are for the γ ray of 73 keV. The splitting has the sign of eQVzz, for the ground level's tabulated quadrupole moment Q of +751 mb (Stone, IAEA, INDC(NDS)-0833, 2021).", "By Löwdin's projections in the DFT code, Ir's d orbitals hold 7.85 electrons, and dxy + dx²−y² − (dxz + dyz)/2 − dz² is −0.16, with z along the axis of Vzz. These counts move charge from anions to cations, so they compare only between sites with like neighbours, and to about 0.03 electron. A positive imbalance makes Vzz more positive, but uneven p orbitals, which aren't counted, often outweigh it.", "The isomer shift is against Ir metal, from the density at the nucleus by a straight line that is fitted to the measured shifts of 7 sites. So few sites make the known error itself unsure, and five of them are complex ions, which we calculated in salts of our own choice."]}, "run_times": {"this_property": ["r²SCAN single point with electric field gradients (16 atoms, 1,008 k-points): 3.2 min on 4 vCPUs (Intel Xeon).", "r²SCAN single point with electric field gradients on a coarser k-mesh as a check (16 atoms, 480 k-points): 2.7 min on 4 vCPUs (Intel Xeon).", "r²SCAN single point (16 atoms, 1,080 k-points): 2.5 min on 16 vCPUs (Intel Xeon).", "Together these used 63 vCPU-minutes."]}}